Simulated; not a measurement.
{"formula": "Ca5MnSe6", "space_group": "C2/m", "property": "lattice thermal conductivity", "of": {"temperature_K": 600}, "method": {"name": "the phonons' Boltzmann equation with three-phonon, four-phonon and isotope scattering but none by spins, and wave-like tunnelling between branches, on forces from r²SCAN+rVV10", "program": "The DFT code, phono3py 4.13 and FourPhonon 1.3, with our own scripts for the force constants", "known_error": "In our test of r²SCAN near 300 K on 7 crystals with such strongly damped phonons, it was typically a factor of 1.4 from the measured value, and mostly too low. None of those was a metal or a magnet, or held hydrogen."}, "notes": ["The crystal is taken as perfectly ordered, and any mixing of its elements on one kind of site, as in a solid solution, would usually lower the conductivity, and greatly if their masses differ widely.", "The conductivity is a mean over directions, for the perfect lattice as it is at 0 K, whether or not that survives to this temperature.", "The force constants were fitted to the forces in 58 randomly displaced supercells, with Born charges found by perturbation theory with PBEsol+U, on the crystal as relaxed in that, with a U of 3.9 eV on Mn.", "The forces are those of the antiferromagnetic state that was calculated, at 0 K. Heat that the spins carry is left out, and so is their scattering of phonons. That scattering would lower the lattice's part, above all where the spins are disordered. In our test at 300 K, MnF₂, MnO and MnTe, and NiO and Fe₂O₃ with a U, came out at 0.7 to 1.4 times their measured conductivities, but Cr₂O₃ at 3.4 times.", "The strongest bonds set the cubic forces' share, which says little of a loosely held atom.", "The carriers' medians are weighted by the heat that each mode carries, and that of the free path needn't be the product of the other two. These medians follow whichever modes still carry the heat, so more scattering can raise them.", "Branches are counted from the lowest at each wavevector.", "The phonons' mesh has 810 wavevectors, and a listed mode's share of the heat is that of all its equivalent wavevectors together. The modes nearest Γ also stand for the longer waves that the mesh misses, so their shares, and those of the lowest frequencies, depend on the mesh. The four-phonon rates are sampled at random, so the lifetime and share of a mode that is scattered mostly that way can be far off.", "Tunnelling between branches is in the conductivity, and is left out of the shares of the heat and of the medians.", "This cell is nearly made up of copies of a smaller one, whose branches it folds together, so tunnelling's share isn't settled. In our test, on structures that a learned potential relaxed and with its forces, practically pure MgO, Si and AlN in cells of 16 to 64 atoms got 11 to 25% less conductivity than in their own cells, and up to 22% of it counted as tunnelling, against under 1%.", "An element's sites are numbered in the order in which the structure lists them.", "The heat capacity and the diffusivity too are the vibrations' alone.", "Wavevectors q are in the reciprocal axes of the conventional cell. After ≡ comes the shortest equivalent one.", "The remaining notes are on the crystal's structure and ground state.", "Without a U, the gap in r²SCAN+rVV10 of a compound with moments on an open d shell can be several times too narrow.", "r²SCAN+rVV10 can choose the wrong magnetic order, or give one to a crystal that really has none."], "caution": "Some of these results are doubtful; see the notes after them.", "structure": {"cell": {"a": 7.141, "b": 12.372, "c": 7.139, "beta": 109.48}, "sites": [["Ca", "2a", 0, 0, 0], ["Ca", "4g", 0, 0.3321, 0], ["Ca", "4h", 0, 0.1663, 0.5], ["Mn", "2d", 0, 0.5, 0.5], ["Se", "4i", 0.2598, 0, 0.742], ["Se", "8j", 0.2421, 0.3389, 0.7432]], "relaxed_in": "r²SCAN+rVV10", "starting_structure": "a calculated one from the Alexandria database"}, "values": {"conductivity_W_per_m_K": 2.1, "conductivity_by_axis_W_per_m_K": {"a": 2.1, "b": 2.1, "c": 2.2}, "principal_conductivities_W_per_m_K": [1.9, 2.1, 2.3], "isotopically_pure_conductivity_W_per_m_K": 2.1, "conductivity_in_100_nm_grains_W_per_m_K": 1.6, "conductivity_by_axis_within_one_100_nm_grain_W_per_m_K": {"a": 1.6, "b": 1.6, "c": 1.7}, "frequency_below_which_heat_is_carried_in_100_nm_grains_cm-1": {"50%": 60, "90%": 159}, "percent_of_heat_by_the_lowest_three_branches_in_100_nm_grains": 68, "lattice_thermal_diffusivity_mm2_per_s": 1.3, "isochoric_heat_capacity_MJ_per_m3_K": 1.65, "heat_carriers": {"median_free_path_nm": 17, "median_speed_km_per_s": 2.5, "median_lifetime_ps": 6.8, "percent_of_heat_capacity_that_carries_half_the_heat": 0.96}, "frequency_below_which_heat_is_carried_cm-1": {"50%": 51, "90%": 144}, "percent_of_heat_by_frequency_cm-1": {"0 to 20": 12, "20 to 40": 26, "40 to 60": 25, "60 to 80": 14, "80 to 100": 3, "100 to 120": 3, "120 to 140": 6, "140 to 160": 4, "160 to 180": 1, "180 to 200": 1, "over 200": 5}, "percent_of_heat_by_branch": {"1": 46, "2": 16, "3": 14, "4": 1, "5": 1, "6": 1, "7 to 36": 21}, "modes_that_carry_the_most_heat": [{"branch": 1, "at": "q = (0, 1/5, 0)", "equivalent_wavevectors": 2, "frequency_cm-1": 15, "speed_km_per_s": 2.7, "lifetime_ps": 160, "percent_of_heat": 4.5}, {"branch": 2, "at": "q = (1/9, 0, −1/9)", "equivalent_wavevectors": 2, "frequency_cm-1": 17, "speed_km_per_s": 2.6, "lifetime_ps": 130, "percent_of_heat": 3.4}, {"branch": 1, "at": "q = (1/9, 0, −1/9)", "equivalent_wavevectors": 2, "frequency_cm-1": 17, "speed_km_per_s": 2.6, "lifetime_ps": 130, "percent_of_heat": 3.2}, {"branch": 1, "at": "q = (1/9, 1/5, 0)", "equivalent_wavevectors": 4, "frequency_cm-1": 21, "speed_km_per_s": 2.7, "lifetime_ps": 51, "percent_of_heat": 2.3}, {"branch": 1, "at": "q = (0, 1/5, 1/9)", "equivalent_wavevectors": 4, "frequency_cm-1": 21, "speed_km_per_s": 2.7, "lifetime_ps": 49, "percent_of_heat": 2.3}, {"branch": 1, "at": "q = (1/9, 1/5, 1/9)", "equivalent_wavevectors": 4, "frequency_cm-1": 28, "speed_km_per_s": 2.5, "lifetime_ps": 58, "percent_of_heat": 2.0}, {"branch": 3, "at": "q = (0, 0, 1/9)", "equivalent_wavevectors": 2, "frequency_cm-1": 27, "speed_km_per_s": 4.8, "lifetime_ps": 20, "percent_of_heat": 1.7}, {"branch": 1, "at": "q = (1/9, 0, 1/9)", "equivalent_wavevectors": 2, "frequency_cm-1": 24, "speed_km_per_s": 2.6, "lifetime_ps": 76, "percent_of_heat": 1.5}], "heat_capacity_weighted_anharmonic_linewidth_percent_of_frequency": 6.1, "that_linewidth_without_four_phonon_scattering_percent": 1.9, "cubic_forces_at_classical_thermal_displacements_percent_of_harmonic": 26, "four_phonon_percent_of_heat_carrying_phonons_scattering": 29, "tunnelling_percent_of_conductivity": null}, "ground_state": {"method": "r²SCAN+rVV10", "program": "dft", "energy_above_hull_meV_per_atom": 33, "magnetic_order": "antiferromagnetic"}, "notes_on_the_results": {"notes": ["The direction of the lowest principal value lies 31° from the normal to b and c.", "The conductivity would be 61% higher without four-phonon scattering, and unchanged in the relaxation-time approximation. The rise without four-phonon scattering is more than those collisions' share suggests, partly since it rests on modes with little other scattering, which are sampled coarsely.", "Our own correction for the longest sound waves, which phono3py's mesh samples poorly, gives 9% of the conductivity.", "The grains' walls are taken to scatter every phonon. The conductivity in grains includes 0.43 W/(m K) of tunnelling, which was calculated again with the walls' scattering added to the modes' widths. The values by axis within one grain include tunnelling.", "Tunnelling isn't calculated again for the mean values without four-phonon scattering and with one isotope of each element, but is held at 0.43 W/(m K).", "By the fitted force constants, the lowest optical mode at Γ is 93 cm⁻¹, with 86% of its kinetic energy on Mn; and the lowest mode of the waves that double the cell, at the zone-boundary point q = (1, 0, 0) ≡ (0, 1, 0), is 67 cm⁻¹, with 60% of its kinetic energy on Se (40% on Se1 and 20% on Se2), 22% on Mn and 18% on Ca. A mode can be low because its atoms are heavy, so these shares needn't show which atom is held most loosely.", "At 600 K its phonons are strongly damped. Heat then also shifts their frequencies, which is left out, and can change the value by a third or more.", "A separate calculation of its harmonic spectrum, by frozen waves, found no imaginary mode at its own wavevectors.", "The remaining notes are on the crystal's structure and ground state.", "The spins lie 7.1 Å or more apart and hardly couple, so they would be paramagnetic at all but the lowest temperatures."]}, "run_times": {"this_property": ["Drawing of randomly displaced supercells: 2 s on 4 vCPUs (AMD EPYC).", "r²SCAN+rVV10 single point, 62 runs (spin-polarised): from 27 s (72 atoms, 3 k-points) to 2.8 min (120 atoms, 6 k-points) on 16 vCPUs (AMD EPYC), summing to 87 min.", "PBEsol+U single point (24 atoms, 24 k-points, spin-polarised): 32 s on 4 vCPUs (AMD EPYC).", "PBEsol+U single point (24 atoms, 75 k-points, spin-polarised): 21 s on 16 vCPUs (AMD EPYC).", "PBEsol+U relaxation (24 atoms, 24 k-points, spin-polarised, 4 steps): 19 s on 16 vCPUs (AMD EPYC).", "PBEsol+U single point with band energies, 2 runs (24 atoms, 75 k-points, spin-polarised): 47 s (bands at 47 k-points) and 67 s (bands at 69 k-points) on 16 vCPUs (AMD EPYC).", "PBEsol+U DFPT permittivity and Born charges with their ground state (24 atoms, 30 k-points, further k-points of its own for the field's response, spin-polarised): 1.9 min on 16 vCPUs (AMD EPYC).", "phono3py and FourPhonon, phonon Boltzmann transport with three-phonon scattering and randomly sampled four-phonon processes, after a fit of force constants to given forces (12 atoms, 810 three-phonon q-points): 6.6 min on 16 vCPUs (AMD EPYC).", "Together these used 26 vCPU-hours."]}}